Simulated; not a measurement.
{"formula": "Al2TiCl8", "space_group": "C2/c", "property": "lattice thermal conductivity", "of": {"temperature_K": 600}, "method": {"name": "the phonons' Boltzmann equation with three-phonon, four-phonon and isotope scattering but none by spins, and wave-like tunnelling between branches, on forces from r²SCAN+U+rVV10", "program": "The DFT code, phono3py 4.13 and FourPhonon 1.3, with our own scripts for the force constants", "known_error": "In our tests near 300 K, some in PBEsol, crystals that were too anharmonic for this method or had imaginary modes came out at 0.3 to 4 times the measured value."}, "notes": ["The forces are those of the antiferromagnetic state that was calculated, at 0 K. Heat that the spins carry is left out, and so is their scattering of phonons. That scattering would lower the lattice's part, above all where the spins are disordered. In our test at 300 K, MnF₂, MnO and MnTe, and NiO and Fe₂O₃ with a U, came out at 0.7 to 1.4 times their measured conductivities, but Cr₂O₃ at 3.4 times.", "An element's sites are numbered in the order in which the structure lists them.", "Wavevectors q are in the reciprocal axes of the conventional cell.", "The remaining notes are on the crystal's structure and ground state.", "In our tests on five chlorides and bromides, the gap in r²SCAN with a U was up to 1.5 eV too narrow.", "r²SCAN+U+rVV10 can choose the wrong magnetic order, or give one to a crystal that really has none."], "caution": "Some of these results are doubtful; see the notes after them.", "structure": {"cell": {"a": 17.004, "b": 7.495, "c": 11.8, "beta": 131.48}, "sites": [["Al", "8f", 0.0924, 0.2427, 0.0364], ["Ti", "4e", 0, 0.4875, 0.25], ["Cl", "8f", 0.0663, 0.2611, 0.6825], ["Cl", "8f", 0.0893, 0.2418, 0.2176], ["Cl", "8f", 0.1592, 0.4891, 0.0347], ["Cl", "8f", 0.1697, 0.0133, 0.0525]], "relaxed_in": "r²SCAN+U+rVV10 (U = 1.4 eV on Ti)", "starting_structure": "a measured one from the Crystallography Open Database"}, "values": {"conductivity_W_per_m_K": null}, "ground_state": {"method": "r²SCAN+U+rVV10", "program": "dft", "energy_above_hull_meV_per_atom": 21, "magnetic_order": "antiferromagnetic"}, "notes_on_the_results": {"notes": ["The conductivity isn't settled, since at 600 K the calculated widths of its phonons are on average 9.4% of their frequencies, and we trust this perturbation theory only up to 8%. Without four-phonon scattering, whose calculated rates are unsure once they are so high, the mean width would be 4.8%. The fitted force constants give no imaginary phonon.", "Much of the heat would pass by tunnelling between modes, which this method overestimates in a crystal of weakly bound layers, chains or molecules. The solution itself came to 0.44 W/(m K), as a mean over directions. That and the figures below may be far off, and count as no values. In our tests, crystals that were too anharmonic mostly came out at 0.4 to 0.9 times their measured conductivities, but CuI at 4 times. The force constants were fitted to the forces in 70 randomly displaced supercells, with Born charges found by perturbation theory with PBEsol+U, on the crystal as relaxed in that, with a U of 4 eV on Ti.", "By direction, the solution came to 0.46 W/(m K) along a, 0.35 along b and 0.73 along c, and its principal values are 0.25, 0.35 and 0.73. The lowest lies along the normal to b and c. The lowest isn't settled, since much of it is tunnelling between modes, which this method overestimates across weakly bound layers or chains. The middle principal value, 0.35, may be too high, since 58% of it is tunnelling between modes, which this method overestimates across weakly bound chains or molecules.", "The heat capacity is 1.57 MJ/(m³ K). In displacements as large as classical thermal motion's, the cubic forces are 27% of the harmonic ones. The strongest bonds set that figure, which says little of a loosely held atom. Over all the modes, most of which carry little heat, the phonons' widths are on average 9.4% of their frequencies, and would be 4.8% without four-phonon scattering. Four-phonon collisions make 30% of the scattering of those that carry the heat.", "Half of the heat is carried by phonons below 30 cm⁻¹, and nine tenths below 223, in a spectrum that reaches 571 and whose widest gap runs from 344 to 440. Half is carried by free paths of over 3.1 nm, in modes that hold 1.1% of the heat capacity. Half is carried by phonons that are faster than 1.6 km/s, and half by those that live longer than 2.0 ps. These medians follow whichever modes still carry the heat, so more scattering can raise them.", "By frequency, in steps of 50 cm⁻¹ from zero, the shares of the heat are 70, 7, 8, 3, 4, 1, 0, 0, 0 and 6%, with 1% above 500. By branch, counted from the lowest at each wavevector, the first 6 carry 19, 22, 23, 3, 4 and 1%, and the other 60 together 28%.", "These are the 8 modes with the largest shares of the heat on this mesh of 270 wavevectors, each with its number of equivalent wavevectors, its frequency, speed and lifetime, and their joint share: branch 3 at q = (1/3, 0, −1/5), ×2, 26 cm⁻¹, 3.8 km/s, 5.0 ps, 3.6%; branch 3 at q = (1/3, 1/9, −1/5), ×4, 29 cm⁻¹, 3.4 km/s, 3.2 ps, 3.0%; branch 3 at q = (0, 1/9, 1/5), ×4, 28 cm⁻¹, 3.1 km/s, 3.3 ps, 2.9%; branch 3 at q = (0, 0, 1/5), ×2, 25 cm⁻¹, 3.3 km/s, 4.5 ps, 2.7%; branch 2 at q = (0, 1/9, 0), ×2, 10 cm⁻¹, 2.0 km/s, 16 ps, 2.3%; branch 3 at q = (0, 1/9, 0), ×2, 13 cm⁻¹, 2.5 km/s, 8.3 ps, 1.8%; branch 1 at q = (1/3, 1/9, −1/5), ×4, 12 cm⁻¹, 1.6 km/s, 7.7 ps, 1.6%; branch 2 at q = (0, 0, 1/5), ×2, 15 cm⁻¹, 2.0 km/s, 6.4 ps, 1.5%. The modes nearest Γ also stand for the longer waves that the mesh misses, so their shares, and those of the lowest frequencies, depend on the mesh. The four-phonon rates are sampled at random, so the lifetime and share of a mode that is scattered mostly that way can be far off.", "It would be 26% higher without four-phonon scattering, the same with one isotope of each element, and the same by relaxation times, which treat every collision as resisting the flow. Tunnelling between modes gives 53% of it, or 0.24 W/(m K), which is left out of the shares of the heat above. Our own correction for the longest sound waves, which phono3py's mesh samples poorly, gives 6% of the conductivity. In grains of 100 nm, whose walls scatter every phonon, it is 0.43 W/(m K), or 98% as much. That includes 0.24 W/(m K) of tunnelling, which was calculated again with the walls' scattering added to the modes' widths. Of the heat in those grains, tunnelling aside, half is carried below 31 cm⁻¹ and nine tenths below 230, and the lowest three branches carry 63%. Tunnelling isn't calculated again for the mean values without four-phonon scattering and with one isotope of each element, but is held at 0.24 W/(m K).", "By the fitted force constants, the lowest optical mode at Γ is 47 cm⁻¹, with 76% of its kinetic energy on Cl (32% on Cl3 and 28% on Cl4) and 20% on Ti; and the lowest mode of the waves that double the cell, at the zone-boundary point q = (1, 0, 0), is 25 cm⁻¹, moving the atoms mostly along b, with 74% of its kinetic energy on Cl (21% on Cl3 and 21% on Cl4), 14% on Al and 12% on Ti. Under 40 cm⁻¹ the fit can be off by tens of cm⁻¹, and can hide a weak instability. A mode can be low because its atoms are heavy, so these shares needn't show which atom is held most loosely.", "At 600 K its phonons are strongly damped. Heat then also shifts their frequencies, which is left out, and can change the value by a third or more.", "A separate calculation of its harmonic spectrum, by frozen waves, found no imaginary mode at its own wavevectors."]}, "run_times": {"this_property": ["Drawing of randomly displaced supercells: 1 s on 4 vCPUs (AMD EPYC).", "r²SCAN+U+rVV10 single point, 74 runs (spin-polarised): from 17 s (66 atoms, 1 k-point) to 3.0 min (110 atoms, 2 k-points) on 16 vCPUs, summing to 64 min.", "PBEsol+U single point, 4 runs (22 atoms, spin-polarised): from 13 s (12 k-points, light settings) to 27 s (18 k-points) on 4 vCPUs (Intel Xeon), summing to 75 s.", "PBEsol+U search for the lowest filling of the orbitals, 2 runs (22 atoms, 9 k-points, spin-polarised, light settings): 22 to 60 s each on 4 vCPUs (Intel Xeon).", "PBEsol+U relaxation, 3 runs (22 atoms, spin-polarised): from 15 s (18 k-points, 2 steps) to 40 s (18 k-points, 9 steps) on 16 vCPUs (AMD EPYC), summing to 82 s.", "PBEsol+U single point with band energies, 2 runs (22 atoms, 60 k-points, spin-polarised): 37 s (bands at 27 k-points) and 41 s (bands at 59 k-points) on 16 vCPUs (AMD EPYC).", "PBEsol+U DFPT permittivity and Born charges with their ground state (22 atoms, 18 k-points, 32-point k-mesh for the field's response in a reduced basis, spin-polarised): 3.7 min on 16 vCPUs (AMD EPYC).", "phono3py and FourPhonon, phonon Boltzmann transport with three-phonon scattering and randomly sampled four-phonon processes, after a fit of force constants to given forces (22 atoms, 270 three-phonon q-points): 5.7 min on 16 vCPUs (AMD EPYC).", "Together these used 20 vCPU-hours."]}}